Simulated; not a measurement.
{"formula": "Cu2CdSiSe4", "space_group": "Pmn2_1", "property": "doping limits", "method": {"name": "r²SCAN supercells of the charged native defects, at one k-point, corrected for their size, and set against HSE06's band edges", "program": "VASP 6.6.1, with our DFT code for the band edges and the permittivity, and pydefect 0.10.1 for the correction", "known_error": "Where two crystals' limits differed by 0.75 eV or more, the one with the lower value had reached the higher measured carrier density in 26 of 26 p-type pairs, mostly against three oxides, and 36 of 47 n-type ones, and in wide gaps the limits can be too hopeful by 0.7 eV or more."}, "notes": ["The limits are from vacancies of Cu, Cd, Si and Se; the vacancy of a whole SiSe₄ ion; interstitial Cu, Cd, Si and Se; the antisites Se on Cu, Se on Cd, Se on Si, Cu on Se, Cd on Se, Cd on Cu, Si on Cu, Si on Cd, Cu on Cd, Cu on Si, Cd on Si and Si on Se. Net charges are in brackets, with any spin. With its electrons paired, each is taken at its usual charges, or, if it has none, at growing charges of both signs, up to one that is too great for it, and beyond 4 only as far as its ions' full charges lead. Unpaired electrons are tried where one of those states has a level for them. A listed state needn't be the defect's stable one anywhere in the gap, and at a high charge may include carriers that the host traps beside it. No molecular ion was calculated as an interstitial. The supercell has 48 atoms, and its images lie 9.5 Å apart. There, at one mean-value k-point, away from Γ, VASP relaxed 108 defect structures with PBEsol, and then, with r²SCAN, each defect's best at each charge that it held. A relaxation stops, often at its first step in the second functional, once it is predicted to gain under 4 meV more in the first or 8 meV in the second, and that gain is counted. One that runs out of steps may have up to 50 meV left. The size correction (after Kumagai and Oba) uses a static permittivity of 10.0 to 11.0 by axis.", "A limit is the Fermi level at which the first of these native defects costs nothing, and says nothing of whether a dopant dissolves or is shallow.", "The remaining notes are on the crystal's structure and ground state.", "r²SCAN puts Cu's and Ag's filled d levels too high, so such a compound's gap is typically 0.6 to 1.1 eV too narrow, and can close."], "structure": {"cell": {"a": 8.016, "b": 6.809, "c": 6.569}, "sites": [["Cu", "4b", 0.2521, 0.1755, 0], ["Cd", "2a", 0, 0.6514, 0.0052], ["Si", "2a", 0, 0.3218, 0.5073], ["Se", "2a", 0, 0.2924, 0.1576], ["Se", "2a", 0, 0.6474, 0.6003], ["Se", "4b", 0.2277, 0.1572, 0.635]], "relaxed_in": "r²SCAN", "starting_structure": "a calculated one from the Materials Project"}, "values": {"host_band_gap_eV": 1.57, "p_type_limit_above_valence_band_eV": 0.07, "n_type_limit_below_conduction_band_eV": 0.71, "growth_for_these_limits": "the best for each doping"}, "ground_state": {"method": "r²SCAN", "program": "our DFT code", "energy_above_hull_meV_per_atom": 0, "magnetic_order": "none"}, "notes_on_the_results": {"notes": ["Aligned by the mean electrostatic potential, HSE06's valence-band top lies 0.62 eV below r²SCAN's, and its conduction-band bottom 0.15 eV above r²SCAN's, whose gap is 0.80 eV with the supercell's settings. The chemical potentials are bounded by the crystal's competing phases, calculated in our DFT code with r²SCAN at 0 K. Any lower form of its own formula is ignored.", "p-type limit: 0.07 eV, counted from the valence-band top into the gap. With the Fermi level there, Cd on Cu (+) costs nothing. By HSE06's edges that is too near the edge to tell whether p-type doping is hindered. This is in the growth that favours p-type doping most, with chemical potentials, counted from the elements at 0 K, of −0.07 eV for Cu, −0.98 eV for Cd, −0.43 eV for Si and −0.56 eV for Se, in equilibrium with solid SiSe₂ from the Materials Project, solid Cd₄SiSe₆ from the Materials Project and solid Cu₃SiSe₄ from OQMD. The limit depends on how stable solid Cu₃SiSe₄ really is, for which only a predicted structure was used.", "In that growth, with the Fermi level at the valence-band top, the formation energies, in the order in which the donors would pin it, are −0.07 eV for Cd on Cu (+), 0.79 eV for Si on Cd (2+), 1.31 eV for Si on Cu (3+), 0.59 eV for interstitial Cu (+), 1.30 eV for interstitial Cd (2+), 1.48 eV for the Se vacancy (2+), 1.65 eV for Si on Cu (2+, spin 1/2), 1.77 eV for Cd on Se (2+), 1.99 eV for interstitial Si (2+), 4.36 eV for the SiSe₄ vacancy (4+), 1.29 eV for Si on Cd (+, spin 1/2), 1.80 eV for Cu on Se (+), 2.08 eV for the Se vacancy (+, spin 1/2), 2.14 eV for Se on Cu (+), 2.26 eV for interstitial Cd (+, spin 1/2), 2.36 eV for Cd on Se (+, spin 1/2), 3.03 eV for interstitial Si (+, spin 1/2) and 3.10 eV for Se on Si (+, spin 1/2). Cd on Cu (+) has 4 Se at 2.63 Å, where Cu had 4 Se at 2.41 to 2.44 Å.", "n-type limit: 0.71 eV, counted from the conduction-band bottom into the gap. With the Fermi level there, the Cu vacancy (−) costs nothing. This is in the growth that favours n-type doping most, with chemical potentials, counted from the elements at 0 K, of 0.00 eV for Cu, −0.91 eV for Cd, −0.40 eV for Si and −0.62 eV for Se, in equilibrium with elemental Cu, solid Cu₄Si from our own calculations and solid Cu₃SiSe₄ from OQMD.", "In that growth, with the Fermi level at the conduction-band bottom, the formation energies, in the order in which the acceptors would pin it, are −0.71 eV for the Cu vacancy (−), −0.69 eV for Cu on Cd (−), −0.76 eV for the Cd vacancy (2−), 0.07 eV for Cu on Si (2−, spin 1/2), 0.12 eV for Cd on Si (2−), 0.38 eV for Cu on Si (3−), 1.28 eV for the Si vacancy (3−, spin 1/2), 1.78 eV for the Si vacancy (4−), 0.51 eV for the Cd vacancy (−, spin 1/2), 0.60 eV for Cd on Si (−, spin 1/2), 2.62 eV for Cu on Se (3−), 1.87 eV for the Se vacancy (2−), 1.93 eV for Si on Se (2−), 2.72 eV for interstitial Se (2−), 5.48 eV for Cd on Se (4−), 1.78 eV for the Se vacancy (−, spin 1/2), 3.66 eV for Cd on Se (2−), 1.85 eV for Cu on Se (−), 1.95 eV for Si on Se (−, spin 1/2), 2.91 eV for interstitial Se (−, spin 1/2) and 3.22 eV for Cd on Se (−, spin 1/2). Where a defect costs more at a greater charge, by these energies it never takes that charge with the Fermi level in the gap. Around the Cu vacancy (−), its 4 nearest Se (at first 2.41 to 2.44 Å away) move about 0.1 Å inwards.", "The SiSe₄ vacancy (3+), interstitial Si (4+), interstitial Si (3+), Se on Cu (3+), Se on Cu (2+), Se on Cd (4+), Se on Cd (2+), Se on Cd (3+), Se on Cd (+), Se on Si (2+), Cu on Se (3+), Cu on Se (2+), Cd on Se (4+) and Cd on Se (3+) are left out, since each doesn't hold that charge here, and takes electrons from the valence band or from distant atoms. Cu on Se (2−) and Cd on Se (3−) are left out, since each doesn't hold that charge here, and gives electrons to the conduction band or to distant atoms. Whether a defect holds a charge was tested only in PBEsol or r²SCAN, so a state that is left out might be held with the Fermi level between r²SCAN's band edge and HSE06's. The p-type limit lies beyond r²SCAN's own band edge, so such a state could pin the Fermi level sooner. A hole or an electron in a wide orbital that is made of a band's own states is taken to move with that band's edge from r²SCAN to HSE06. The formation energies above include that change, which is 0.62 eV for Se on Si (+, spin 1/2) and 0.62 eV for the Cd vacancy (−, spin 1/2)."]}, "run_times": {"this_property": ["Our DFT code, r²SCAN single point (16 atoms, 36 k-points): 22 s on 4 vCPUs (AMD EPYC).", "Our DFT code, HSE06 single point with band energies (16 atoms, 54 k-points, bands at 1 k-point): 3.5 min on 16 vCPUs (AMD EPYC).", "Our DFT code, r²SCAN single point with band energies (16 atoms, 54 k-points, bands at 4 k-points): 33 s on 4 vCPUs (AMD EPYC).", "Our DFT code, r²SCAN DFPT Γ-point phonons, permittivity and Born charges with their ground state (16 atoms, 120 k-points, further k-points of its own for the field's response): 5.0 min on 16 vCPUs (AMD EPYC).", "pydefect, finite-size charge corrections, 147 runs: 2 to 3 s each on 4 vCPUs, summing to 5.1 min.", "Its runs, timed or not, include those on the perfect crystal, and any on an element, but not those behind its hull of competing phases."]}}